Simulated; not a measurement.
{"material": "A free film of polar orthorhombic (Pca2₁) Hf0.5Zr0.5O2 with (001) faces, 6 layers of cations thick, in a 1×2 cell, at its crystal's own lattice, with 3 × (F⁻ added on the polarisation's positive face and O replaced by F on its negative one) in the cell", "series": ["A free film of polar orthorhombic (Pca2₁) Hf0.5Zr0.5O2 with (001) faces, 6 layers of cations thick, in a 1×2 cell, at its crystal's own lattice. What changes is what cancels the polarisation's bound charge.", "A free film of a compound in the phase polar orthorhombic (Pca2₁) with (001) faces, 6 layers of cations thick, in a 1×2 cell, at its crystal's own lattice, with 3 × (F⁻ added on the polarisation's positive face and O replaced by F on its negative one) in the cell. What changes is the compound.", "A free film of polar orthorhombic (Pca2₁) Hf0.5Zr0.5O2 with (001) faces, 6 layers of cations thick, in a 1×2 cell, at its crystal's own lattice, with n × (F⁻ added on the polarisation's positive face and O replaced by F on its negative one) in the cell. What changes is the number n."], "method": "Plane-wave PAW DFT in VASP 6.6.1, with static nuclei and a 600 eV cutoff, on a neutral periodic film of Zr12Hf12O45F6 with 14 Å of vacuum and a dipole correction. It was cut from the crystal's r²SCAN+rVV10 structure (indexed on a cell of 5.249, 5.038 and 5.061 Å at 90.0°, 90.0° and 90.0°), with a face of 5.038 × 10.498 Å at 90.0°. Hf and Zr fill alternate planes, which cross the film. Energies are on a 2×1 k-mesh that is shifted off Γ. Levels are on a 2×1 one with Γ, which can miss a band's edge, and so are HSE06's energies, as differences from r²SCAN+rVV10's. One-shot HSE06 is HSE06's energy and levels on r²SCAN+rVV10's orbitals, without self-consistency. There is no vibrational energy, substrate or electrode. The learned potential PET-MAD, with an electrostatic term of ours, relaxed 948 arrangements of a face on 1 cut of the crystal, with the inside held, and then 48 whole films. It also relaxed 8 starts made from the forms that like films take at another thickness or strain, in a smaller cell or in a like compound, or from its own with Hf and Zr exchanged. With steps from PET-MAD, r²SCAN+rVV10 relaxed 6 structures, and this is the lowest that keeps the phase. The others ended +0.05, -0.14, +0.17, +0.21 and +0.29 eV from it. No larger cell was searched, and no other phase unless this film or a like one fell into it. Its cations were cut only as they can be in the face's smallest cell. Every atom was free, with no symmetry. The other functionals' values are single points on that structure and on its crystal's. By our own marks, a film keeps its phase if at most a twentieth of its middle layers' bonds break, as few are new, and as vectors they lie within 0.35 Å of the crystal's on average. A bond that moves by over 1.2 Å counts as broken.", "known_errors": ["We have no measured energy for this sort of ending.", "The crystals' ionisation energies in HSE06, one-shot or self-consistent, against 9 from photoemission on oxides and GaN: 7% off on average (our mark is 10%), and 3 are too large in size; the changes between them are 71% off (mark 50%), and 24 of 27 go the right way. This missed our marks.", "A search with twice the effort, from another seed, found a lower form, by over 0.02 J/m², in 3 of 34 films with an ending or moved ions that keep their phase. The largest gain was 0.09 J/m², or 8% of their mean surface energy.", "The records give the forms so found, but a film with no such start may have missed as much.", "In PBEsol, Quantum ESPRESSO's energies for each area differ from VASP's by 1.1% on average, in 82 of our bare films.", "On average over the 306 of our bare Hf0.5Zr0.5O2 films that had both, one-shot HSE06 differs from self-consistent HSE06 by 0.2% in the energy for each area, +0.05 eV (+0.6%) in the ionisation energy and +0.13 eV (+2.4%) in the gap."], "doubts": ["Some of these results are doubtful; see the notes after them."], "thickness_at_the_crystal's_density_nm": 1.52, "r²SCAN+rVV10_phase": "Of the 84 bonds that its middle has as cut, it has broken 3, and it has made 3 new. As vectors they lie 0.28 Å from the crystal's. The coordination there is 6.7. So it keeps its phase. It is only metastable, as another film that was found lies 0.14 eV a cell (6 meV per cation) lower in r²SCAN+rVV10, at the same lattice. Of the 84 bonds that that one's middle has as cut, it has broken 5, and it has made 3 new. As vectors they lie 0.31 Å from the crystal's. The coordination there is 6.7. So it has left its phase, as it was cut. Of the compound's crystals that we calculated, each turned and strained to fit, the nearest to its middle is polar orthorhombic (Pca2₁), with the atoms a root-mean-square 0.31 Å off, and the next is monoclinic (P2₁/c), at 0.36 Å. That is no close fit.", "energies": {"about": "The film's energy over that of its crystal and the gases, for the area of its two faces, so it's their mean. The cell takes up 6 HF and gives off 3 H2O, as free molecules at 0 K.", "excess_energy_J_per_m2": {"r²SCAN+rVV10": 0.671, "r²SCAN": 0.453, "PBEsol": 0.48, "LDA": 0.599, "one-shot HSE06": 0.421, "HSE06": 0.418, "spread_as_percent_of_the_main_value": 38}, "the_compound's_usual_phase": "monoclinic (P2₁/c)", "the_film's_energy_over_that_phase's_crystal_and_the_gases_meV_per_cation": {"r²SCAN+rVV10": 223.9, "r²SCAN": 180.1, "PBEsol": 187.8, "LDA": 208.7, "one-shot HSE06": 182.5, "HSE06": 182.1}, "its_own_crystal's_part_of_that_meV_per_cation": {"r²SCAN+rVV10": 39.3, "r²SCAN": 55.3, "PBEsol": 55.8, "LDA": 43.9, "one-shot HSE06": 66.7, "HSE06": 67.1}, "energy_of_the_change_from_the_bare_film_eV": {"for": "each pair of charges", "r²SCAN+rVV10": -2.439, "r²SCAN": -2.244, "PBEsol": -2.057, "LDA": -2.491, "one-shot HSE06": -1.961, "HSE06": -1.961, "methods_agree_on_the_sign": "yes"}}, "r²SCAN+rVV10_stress": {"about": "The film's stress beyond its crystal's, as the mean of its two faces. It's positive where a face would shrink, and x is along the cell's first axis.", "excess_stress_N_per_m": {"xx": 1.8, "yy": 0.72, "xy": -1.58}}, "r²SCAN+rVV10_polarisation": {"the_crystal's_bound_charge_by_formal_charges": "1.83 e on each face of the cell (55 μC/cm²), positive on the bottom", "opposite_charge_of_the_moved_ions_e": 3}, "levels_eV": {"the_top's_vacuum_over_the_bottom's": {"r²SCAN+rVV10": 0.15, "r²SCAN": 0.15, "PBEsol": 0.16, "LDA": 0.17, "HSE06": 0.11}, "about_the_edges": "Against the vacuum beside each face. The film's own edges are its last filled and first empty levels, wherever in the film they lie. The crystal's edges are those of the bulk, placed by the mean potential at the middle layers' cations, so they leave out surface states and confinement.", "the_film's_own_edges": {"r²SCAN+rVV10": {"top": {"ionisation_energy": 7.58, "electron_affinity": 3.28}, "bottom": {"ionisation_energy": 7.43, "electron_affinity": 3.13}, "gap": 4.3}, "one-shot HSE06": {"top": {"ionisation_energy": 8.35, "electron_affinity": 2.8}, "bottom": {"ionisation_energy": 8.2, "electron_affinity": 2.65}, "gap": 5.55}, "HSE06": {"top": {"ionisation_energy": 8.34, "electron_affinity": 2.88}, "bottom": {"ionisation_energy": 8.23, "electron_affinity": 2.77}, "gap": 5.46}}, "the_crystal's_edges": {"r²SCAN+rVV10": {"top": {"ionisation_energy": 7.82, "electron_affinity": 3.24}, "bottom": {"ionisation_energy": 7.68, "electron_affinity": 3.09}, "gap": 4.58}, "one-shot HSE06": {"top": {"ionisation_energy": 8.58, "electron_affinity": 2.75}, "bottom": {"ionisation_energy": 8.43, "electron_affinity": 2.6}, "gap": 5.83}, "HSE06": {"top": {"ionisation_energy": 8.56, "electron_affinity": 2.83}, "bottom": {"ionisation_energy": 8.45, "electron_affinity": 2.72}, "gap": 5.73}}}, "r²SCAN+rVV10_structure": {"about": "Coordinations are Hoppe's effective ones, with their weighted bond lengths. An anion's charge is Bader's, with its hydrogens'. A face's anions are those down to 1.2 Å under its outer layer of cations.", "space_group_within_0.05_A": "P1", "its_cut_leaves_two_like_faces": false, "the_crystal": {"coordination": 6.8, "bond_A": 2.139, "bader_charge_e": 2.67, "anions": ["8 O on 3 cations at 2.11 Å, -1.33 e", "8 O on 4 cations at 2.18 Å, -1.34 e"]}, "layers_of_cations_from_the_top": {"coordination": [5.7, 6.6, 6.7, 6.7, 6.7, 5.8], "bond_A": [2.085, 2.138, 2.139, 2.139, 2.141, 2.079], "bader_charge_e": [2.66, 2.67, 2.67, 2.67, 2.67, 2.66]}, "spacings_between_them_A": [2.542, 2.542, 2.538, 2.532, 2.525], "their_changes_from_the_crystal's_percent": [0.5, 0.5, 0.3, 0.0, -0.2], "each_face's_anions_and_any_foreign_ones_inside": {"top": ["3 F on 2 cations at 2.17 Å, -0.76 e", "2 O on 2 cations at 1.97 Å, -1.22 e", "3 O on 3 cations at 2.15 Å, -1.33 e"], "bottom": ["3 F on 2 cations at 2.17 Å, -0.77 e", "3 O on 2 cations at 1.97 Å, -1.25 e", "1 O on 3 cations at 2.07 Å, -1.29 e", "2 O on 4 cations at 2.21 Å, -1.35 e"]}, "cell_A": [[5.038, 0.0, 0.0], [-0.003, 10.498, 0.0], [0.0, 0.0, 29.3]], "fractional_positions": {"F": "0.4571 0.3979 0.7618; 0.4462 0.8815 0.7616; 0.3646 0.6401 0.7558; 0.0618 0.0629 0.2689; 0.6196 0.3944 0.2466; 0.5950 0.1270 0.2382", "O": "0.3929 0.1451 0.7590; 0.9656 0.9354 0.7279; 0.8369 0.6802 0.7051; 0.8507 0.1819 0.7000; 0.9840 0.4332 0.6985; 0.4727 0.8840 0.6759; 0.4684 0.3716 0.6754; 0.3951 0.6177 0.6721; 0.3735 0.1221 0.6713; 0.0374 0.8171 0.6408; 0.8712 0.0665 0.6165; 0.8721 0.5679 0.6125; 0.0340 0.3158 0.6089; 0.5059 0.3839 0.5891; 0.5246 0.8724 0.5890; 0.4367 0.1329 0.5863; 0.4027 0.6287 0.5856; 0.0806 0.9378 0.5535; 0.9003 0.6878 0.5313; 0.9072 0.1853 0.5266; 0.0601 0.4384 0.5215; 0.5633 0.8826 0.5024; 0.5385 0.3723 0.5021; 0.4419 0.1221 0.4994; 0.4712 0.6173 0.4985; 0.1224 0.8139 0.4673; 0.9400 0.0644 0.4460; 0.9479 0.5675 0.4387; 0.1069 0.3119 0.4360; 0.6012 0.8719 0.4162; 0.5801 0.3833 0.4153; 0.5075 0.1331 0.4125; 0.4830 0.6291 0.4105; 0.1600 0.9384 0.3836; 0.9801 0.6908 0.3589; 0.1509 0.4486 0.3545; 0.9815 0.1792 0.3529; 0.6274 0.3699 0.3302; 0.6534 0.8858 0.3300; 0.5334 0.1175 0.3246; 0.5523 0.6210 0.3198; 0.1955 0.8339 0.2979; 0.1643 0.3052 0.2816; 0.0517 0.5863 0.2632; 0.6565 0.8492 0.2435", "Hf": "0.6127 0.0242 0.7220; 0.6345 0.5164 0.7166; 0.2170 0.4839 0.6299; 0.2292 0.9831 0.6239; 0.7143 0.0209 0.5480; 0.7144 0.5164 0.5468; 0.2929 0.4818 0.4552; 0.3060 0.9838 0.4525; 0.7956 0.0192 0.3773; 0.7838 0.5213 0.3734; 0.3247 0.4764 0.2884; 0.4371 0.9734 0.2773", "Zr": "0.2098 0.2577 0.7171; 0.1735 0.7841 0.7145; 0.6751 0.7335 0.6354; 0.6946 0.2370 0.6340; 0.2564 0.2700 0.5430; 0.2655 0.7680 0.5383; 0.7570 0.7326 0.4614; 0.7555 0.2383 0.4605; 0.3252 0.2670 0.3684; 0.3442 0.7725 0.3649; 0.8079 0.2363 0.2868; 0.8569 0.7395 0.2868"}}, "notes_on_the_results": {"doubts": ["By formal charges, the crystal's polarisation and any moved ions leave over 11 μC/cm² on each face. So its energy and stress include those of the field and the changed polarisation throughout it, and aren't its faces' own.", "It seems to have split into two opposed polar domains, so no shift is given.", "No barrier towards the lower film was calculated, so this one may only rest on a shoulder on the way there.", "The bare film leaves this phase, so the energy of the change from it includes that, and is only rough. "]}, "run_times": ["a crystal's r²SCAN+rVV10 relaxation in VASP, with steps from PET-MAD, 6 runs (12 to 24 atoms): 219 to 776 s each on 16 vCPUs (AMD EPYC, Intel Xeon).", "a search of the faces with the learned potential PET-MAD, 5 runs (36 to 75 atoms): 232 to 552 s each on 16 vCPUs (AMD EPYC, Intel Xeon).", "a film's r²SCAN+rVV10 relaxation in VASP, with steps from PET-MAD, 16 runs (36 to 75 atoms): 726 to 4,136 s each on 16 vCPUs (AMD EPYC, Intel Xeon).", "relaxations with the learned potential PET-MAD, 5 runs (36 to 75 atoms): 76 to 91 s each on 8 vCPUs (AMD EPYC, Intel Xeon).", "a film's single points in VASP, in r²SCAN+rVV10, r²SCAN, PBEsol and the LDA, with Bader's charges by critic2, 2 runs (36 to 75 atoms): 469 to 2,103 s each on 16 vCPUs (AMD EPYC, Intel Xeon).", "a film's one-shot HSE06 single point in VASP, after one in r²SCAN+rVV10, 2 runs (36 to 75 atoms): 390 to 1,117 s each on 16 vCPUs (AMD EPYC, Intel Xeon).", "a film's HSE06 single point in VASP, after one in r²SCAN+rVV10, 2 runs (36 to 75 atoms): 2,094 to 6,413 s each on 32 vCPUs (AMD EPYC).", "a crystal's single points in VASP, in r²SCAN+rVV10, r²SCAN, PBEsol and the LDA, with Bader's charges by critic2, 2 runs (12 to 24 atoms): 192 to 470 s each on 8 vCPUs (AMD EPYC).", "a crystal's one-shot HSE06 single point in VASP, after one in r²SCAN+rVV10 (24 atoms): 182 s on 16 vCPUs (AMD EPYC).", "a crystal's HSE06 single point in VASP, after one in r²SCAN+rVV10, 3 runs (12 to 24 atoms): 653 to 1,308 s each on 32 vCPUs (AMD EPYC, Intel Xeon).", "a crystal's single points in VASP, in r²SCAN+rVV10, r²SCAN, PBEsol and the LDA, with Bader's charges by critic2, 2 runs (12 atoms): 215 to 322 s each on 16 vCPUs (AMD EPYC).", "a crystal's one-shot HSE06 single point in VASP, after one in r²SCAN+rVV10, 3 runs (12 atoms): 125 to 210 s each on 8 vCPUs (AMD EPYC).", "a crystal's HSE06 single point in VASP, after one in r²SCAN+rVV10 (12 atoms): 576 s on 16 vCPUs (Intel Xeon).", "a molecule's r²SCAN+rVV10 relaxation in VASP, and its single points in the other functionals, 2 runs (2 to 3 atoms): 457 to 496 s each on 16 vCPUs (AMD EPYC)."]}